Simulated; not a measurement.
{"formula": "NbV2S6", "space_group": "C2/m", "property": "band gap", "method": {"name": "HSE06, without phonons or spin–orbit coupling", "program": "dft", "known_error": "In our tests HSE06 left no gap in two magnets that are measured to have one of about 1 eV or more."}, "notes": ["The calculation keeps the crystal's symmetry, so it could miss a gap that needs orbitals or charges to order, or atoms to pair.", "The remaining notes are on the crystal's structure and ground state.", "Without a U, r²SCAN+rVV10 can turn an insulating sulfide or selenide with moments into a metal, as r²SCAN did GaV₄S₈ in our tests, though most such metals had no gap in HSE06 either.", "r²SCAN+rVV10 can give a metal moments that are too large, or that the real one lacks, and can choose the wrong order."], "caution": "Some of these results are doubtful; see the notes after them.", "structure": {"cell": {"a": 15.25, "b": 3.324, "c": 7.113, "beta": 108.57}, "sites": [["Nb", "2a", 0, 0, 0], ["V", "4i", 0.3257, 0, 0.6584], ["S", "4i", 0.1689, 0, 0.0959], ["S", "4i", 0.1672, 0, 0.5756], ["S", "4i", 0.4958, 0, 0.7448]], "relaxed_in": "r²SCAN+rVV10", "starting_structure": "a calculated one from the Alexandria database"}, "values": {"band_gap_eV": 0.0}, "ground_state": {"method": "r²SCAN+rVV10", "program": "dft", "energy_above_hull_meV_per_atom": 56, "band_gap_eV": 0.0, "magnetic_order": "ferromagnetic", "kind_of_order_is_decided_in_this_method": false}, "notes_on_the_results": {"notes": ["Neither spin has a gap at the Fermi level in HSE06.", "HSE06's state is the lower of two that were found with the d or f orbitals filled differently, by 20 meV per atom.", "The remaining notes are on the crystal's structure and ground state.", "The search of magnetic orders also led to another form, with space group P-1 and 19.35 Å³ per atom, which is 10 meV per atom lower, and which the energy above the hull doesn't count.", "The magnetic order is undecided, since the lowest states are too close to rank with confidence."]}, "run_times": {"this_property": ["HSE06 single point with band energies, 2 runs (9 atoms, 96 k-points, bands at 9 k-points, spin-polarised): 74 to 78 s each on 16 vCPUs (AMD EPYC).", "PBEsol+U single point, 5 runs (9 atoms, 15 k-points, spin-polarised): 5 to 26 s each on 4 vCPUs (AMD EPYC), summing to 56 s.", "PBEsol+U search for the lowest filling of the orbitals (9 atoms, 15 k-points, spin-polarised, light settings): 42 s on 4 vCPUs (AMD EPYC).", "PBEsol+U single point, 2 runs (9 atoms, 15 k-points, spin-polarised): 6 to 8 s each on 4 vCPUs (AMD EPYC).", "Together these used 48 vCPU-minutes."]}}